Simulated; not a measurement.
{"formula": "ZnGa2Se3S", "space_group": "P1", "property": "relaxed structure and formation energy", "method": {"name": "r²SCAN", "program": "dft", "known_error": "On compounds other than oxides and halides in our tests, it missed measured formation enthalpies by 0.06 eV per atom and volumes by 1.6% on average. Its competing phases and elements may have used any of our builds. Put on one zero, their energies agreed within 0.13 meV per atom in nine of ten, but about one magnetic run in fifty ended in another state."}, "notes": ["A learned potential took the relaxation's first steps, and DFT finished it. No distortion of lower symmetry was looked for, except any that an order of spins or orbitals brings, so the crystal may be unstable against one.", "The hull is built from a list of measured and predicted phases of these elements, in the same method. Most of those were relaxed by a learned potential and then loosely by DFT, which in a few left the potential's cell as it was.", "A label such as Ga1 counts that element's sites, in the structure's order.", "The formation energy is relative to hcp Zn, α-Ga, trigonal Se and orthorhombic S₈.", "Our list of phases has no other structure of this formula, so none was compared.", "The gap in r²SCAN is typically 20 to 30% too narrow, by our tests."], "structure": {"cell": {"a": 5.497, "b": 5.516, "c": 6.636, "alpha": 114.56, "beta": 113.7, "gamma": 90.62}, "sites": [["Zn", "1a", 0, 0, 0], ["Ga", "1a", 0.5117, 0.5116, 0.0023], ["Ga", "1a", 0.7547, 0.2665, 0.51], ["Se", "1a", 0.1374, 0.1189, 0.7362], ["Se", "1a", 0.3802, 0.8766, 0.2702], ["Se", "1a", 0.8995, 0.4077, 0.2699], ["S", "1a", 0.6274, 0.6269, 0.7513]], "relaxed_in": "r²SCAN", "before_relaxation": {"source": "a calculated one from the Open Quantum Materials Database", "space_group": "P1", "cell": {"a": 5.539, "b": 5.547, "c": 6.684, "alpha": 114.5, "beta": 113.8, "gamma": 90.6}, "sites": [["Zn", "1a", 0, 0, 0], ["Ga", "1a", 0.5126, 0.5126, 0.0006], ["Ga", "1a", 0.7549, 0.2677, 0.5099], ["Se", "1a", 0.1395, 0.1138, 0.7327], ["Se", "1a", 0.3787, 0.8742, 0.2725], ["Se", "1a", 0.9055, 0.413, 0.2727], ["S", "1a", 0.6218, 0.6307, 0.7464]]}}, "values": {"formation_energy_eV_per_atom": -0.798, "energy_above_hull_meV_per_atom": 4, "cohesive_energy_eV_per_atom": 3.32, "band_gap_eV": 2.2, "gap_is_direct": true, "least_direct_gap_eV": 2.2, "density_g_per_cm3": 4.81, "volume_Å3_per_atom": 23.39, "magnetic_order": "none", "dimensions_of_bonding": 3, "is_polar": true, "nearest_neighbours_Å": {"Ga–S": 2.3, "Zn–S": 2.35, "Ga–Se": 2.41}, "neighbours": {"Zn": "1 S at 2.35 Å and 3 Se (2 at 2.46 and 1 at 2.47 Å) [ZnSSe₃ tetrahedron]", "Ga1 and Ga2": "1 S at 2.30 Å and 3 Se at 2.41 to 2.42 Å [GaSSe₃ tetrahedron, angles 105 to 115°]", "Se1, Se2 and Se3": "2 Ga at 2.41 to 2.42 Å and 1 Zn at 2.46 to 2.47 Å", "S": "2 Ga at 2.30 Å and 1 Zn at 2.35 Å"}, "shortest_distances_of_other_pairs_Å": {"Ga–Ga": 3.76, "Zn–Ga": 3.77}, "lowest_mixture_of_other_formulas": [{"formula": "ZnGa2Se4", "space_group": "I-4", "share_of_atoms": 0.75, "formation_energy_eV_per_atom": -0.772, "structure_is_from": "the Materials Project"}, {"formula": "ZnGa2S4", "space_group": "I-4", "share_of_atoms": 0.25, "formation_energy_eV_per_atom": -0.891, "structure_is_from": "the Materials Project"}], "energy_above_that_mixture_meV_per_atom": 4}, "notes_on_the_results": {"notes": ["Through its 3 Se and 1 S, Zn shares corners with 8 Ga. Through its 3 Se and 1 S, each Ga shares corners with 4 Zn and 4 Ga (Ga–S/Se–Ga 107 to 110°).", "No moments survive from a start with parallel spins.", "The band gap is direct, at Γ."]}, "run_times": {"relaxation_and_ground_state": ["The learned potential PET-MAD, first guess at the structure, which DFT may not use (7 atoms): 12 s on 4 vCPUs (Intel Xeon).", "r²SCAN single point (7 atoms, 4×4×4 k-mesh, spin-polarised): 18 s on 4 vCPUs (AMD EPYC).", "r²SCAN single point (7 atoms, 294 k-points): 15 s on 16 vCPUs (AMD EPYC).", "r²SCAN relaxation (7 atoms, 4×4×4 k-mesh, 4 steps): 18 s on 4 vCPUs (AMD EPYC).", "r²SCAN single point with band energies (7 atoms, 64 k-points, bands at 196 k-points): 13 s on 16 vCPUs (AMD EPYC).", "r²SCAN single point with band energies (7 atoms, 64 k-points, bands at 8 k-points): 12 s on 4 vCPUs (AMD EPYC).", "Together these used 11 vCPU-minutes."]}}